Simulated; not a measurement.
{"subject": "Zn₂SnO₄ with H on 3.12% of the O sites (1.5×10²¹ cm⁻³)", "series": ["Dopants on 3.12% of the O sites of Zn₂SnO₄ (1.5×10²¹ cm⁻³)", "H on O in Zn₂SnO₄"], "host": {"name": "Zn₂SnO₄", "space_group": "P4_122", "conventional_vectors_ang": {"a": [6.133, 0.0, 0.0], "b": [0.0, 6.133, 0.0], "c": [0.0, 0.0, 8.615]}, "about": "Its lattice was relaxed beforehand in our DFT code, with r²SCAN. It's an inverse spinel with its octahedral Zn and Sn ordered.", "conduction_edge_at": "Γ", "valence_edge_at": "0.56 of the way from Γ to Z"}, "cell": {"about": "One neutral dopant in a periodic cell with the undoped lattice, so the dopants form an ordered array, all of them substitutional, with no pairs, clusters or compensating defects. It doesn't show whether so much can be dissolved, or how much of it would be active in a real sample. In particular, one neutral dopant can't form a negative DX centre by taking another's electron.", "formula": "Zn16Sn8O31H", "nearest_dopants_apart_ang": 8.7, "vectors_ang": [[6.133, 6.133, 0.0], [-6.133, 6.133, 0.0], [0.0, 6.133, 8.615]]}, "structure": {"method": "r²SCAN in VASP 6.6.1 (our patched build), on a k-mesh of 3×3×3, through Γ, with our own optimiser. PBEsol first relaxed 12 starts with no symmetry in a cell of 56 atoms: the dopant on each of the 2 distinct sites, and on the best one or two, with its neighbours moved out or in, with a bond broken in either of two ways, and shaken. r²SCAN then relaxed the lowest few there, each with the symmetry that it nearly had, and the best once more with no symmetry and a bond stretched. A form with less symmetry is taken only if it's lower by about 0.03 eV. In r²SCAN, a dopant whose valence differs from the replaced atom's began with a moment, and unless one is given lost it, or was lower without it. A hybrid's own relaxation, which wasn't run, might trap a carrier that this leaves free.", "site": "O 8d, beside 3 Zn and 1 Sn", "point_group": "1", "keeps_the_site's_symmetry": true, "dopant's_move_ang": 0.3, "bonds_ang": ["Zn 1.866", "Sn 1.974", "Zn 2.381", "Zn 2.555"], "the_replaced_atom's_bonds_ang": ["Zn 1.973", "Sn 2.035", "Zn 2.049", "Zn 2.109"], "atoms_near_the_dopant_ang": ["H 0.000 0.000 0.000", "Zn -1.598 -0.133 -0.954", "Sn 1.439 1.342 0.165", "Zn 1.552 -1.791 0.222", "Zn 0.083 -0.345 2.531", "O 0.075 2.838 0.126", "O 1.595 1.488 -1.896", "O 2.903 -0.169 0.258", "O 1.535 1.165 2.239", "O -1.543 1.499 -2.063", "O 1.591 -1.747 -1.864", "O -1.530 -1.759 -2.009", "O -1.488 1.189 2.423", "O -3.158 -0.134 0.259", "O 1.582 -1.643 2.260", "O -1.473 -1.618 2.360", "O 0.117 -3.227 0.142", "Zn 1.590 -0.162 -3.057", "Zn -1.518 2.853 1.284", "Zn 0.030 3.058 -1.981", "Zn 0.034 -3.079 -1.958", "Zn -1.520 -3.256 1.252", "Sn -3.012 -0.280 2.331", "Sn 3.112 -0.272 2.342", "O 2.944 2.815 0.119", "O -0.025 -0.147 -4.186"], "other_forms": [{"energy_over_it_eV": 0.39, "site": "O 8d, beside 2 Zn and 2 Sn", "point_group": "1", "keeps_the_site's_symmetry": true, "dopant's_move_ang": 0.3, "bonds_ang": ["Zn 1.876", "Sn 2.048", "Sn 2.460", "Zn 2.581"]}]}, "lattice_strain": {"method": "r²SCAN in VASP 6.6.1 (our patched build): the doped cell's stress, less the undoped cell's and corrected for the plane waves' cutoff and the forces left on its atoms, over the host's stiffness. This is the strain that would free the cell, to first order, averaged over the dopant's orientations. It includes the free carriers' own effect. The bands below are at the undoped lattice, and the gap's further change is the undoped host's under this strain, in r²SCAN.", "known_error": "Against measured lattices, for 17 dopants in Si, Ge, diamond, GaAs, GaSb and two oxides, the median error in the strain over the dopants' density was 0.25 Å³, or 9%, with every sign right, which passed our check. In those oxides, Nb's in SrTiO₃ was 1% too large, and Sn's in In₂O₃ 37% too small. It has no layered host.", "mean_linear_strain_percent": 0.255, "by_axis_percent": {"across c": 0.098, "along c": 0.569}, "linear_strain_over_the_dopants'_density_ang3": 1.65, "gap's_further_change_eV": -0.042}, "bands": {"method": "Each method is a self-consistent run in VASP 6.6.1 (our patched build) on the structure above, with a Gaussian smearing of 0.08 eV and no spin–orbit coupling. Our own script unfolds its orbitals by projecting them on the host's Bloch states. A doped cell's band edge is where most of the weight of the host's edge state has gone, so the dopant's own states may lie in the gap beyond it. Where the dopant splits degenerate states, an edge or valley is the mean of those that fold onto one k-point of the cell. Changes are from the same cell with no dopant, and an edge's own shift is against the mean potential at the cores of the host's atoms beyond the dopant's neighbours. A share on an atom is that of the weight within all the atoms' spheres. Carriers count as free where over half of their orbital (or 35%, if that gives a whole number of them) lies on the host's few states nearest the edge, or nearly all on its nearest dozen, and the edge itself holds some. Two filled orbitals that share one such state evenly count as one. The plane waves reach 430 eV, with the PAW files H_GW, O_GW, Sn_d and Zn_GW. The undoped host's Fermi surface for that many carriers comes from fine k-meshes of its primitive cell, in the same method, at 0 K, and gives the rigid bands' values. The unfolded band's shift and slope at one pair of k-points then give the values with the dopant, and those with the same carriers in a uniform background in its place. Those points lie away from the array's Bragg planes, on HSE06's surface for the nearest of 0.5, 1, 2 or 3 carriers in the cell. An ordered array also slows an orbital just by mixing in the host's states that it folds nearby, as a random alloy wouldn't. So the slope is divided by that which the same mixture of up to 14 of the nearest would have in the rigid bands. The Fermi level and the edges keep the array's repulsion between those states, except among nearly level ones, whose mean is taken. The optical mass is ne²/ε₀ωp², with ωp unscreened, so a measured plasma edge lies lower by about √ε∞. It has no enhancement by phonons. None of these functionals has the carriers' dynamical screening, which narrows a real doped crystal's gap, and only the hybrid has part of their exchange. The absorption edge is the lowest vertical transition that the carriers don't block, whether or not it's allowed, with no excitons or band tails. The band that holds no carriers is taken to shift as its edge does. The array folds host states near the conduction edge onto each other, and the dopant's self-consistent potential mixes them. The scattering potential is the root-mean-square matrix element between those that first become nearly level, about 1.69 eV from the edge and 0.81 Å⁻¹ apart, times the cell's volume. Where a second band is nearly level at the same wavevector, the mean includes the element with it too, which may be zero by symmetry. In the Born approximation the rate of scattering between them goes as its square. It isn't a mobility, and says nothing of scattering between other states. It's left out where the dopant mixes them strongly with further levels.", "known_error": "The masses missed our check against measured plasma energies: for 10 pairs of host and dopant, HSE06's median error was 32%, and the meta-GGAs' 19 to 34%. In HSE06, Mo in In₂O₃ got no mass, and counts as a miss. P in Ge was within 1%, Sn in In₂O₃ about 10% too light, C in GaAs 45% too heavy, and Nb in SrTiO₃ 65% too light. Two labs' masses for Al in ZnO themselves differ by a factor of 1.8. The rise of the absorption edge, or of the Fermi level over the valence edge, missed our check: for 10 donors in oxides and GaN, HSE06's was always above the measured one, by a median of 0.24 eV, or 82%, and the meta-GGAs' by 0.23 to 0.29 eV. It had the right order in 39 of the 41 pairs of one lab's samples that differ by over 0.05 eV. The gap's narrowing by carriers missed our check: for Si in β-Ga₂O₃ and Zn in GaAs, HSE06 gave only about 12% of that inferred from measurements, and the meta-GGAs about 5%. In our tests on F in ZnO and Al in Si, a cutoff of 620 eV with finer grids moved the meta-GGAs' change of gap, Fermi level and mass by at most 1%. For Al in 54 atoms of Si, a finer k-mesh moved HSE06's by 3%, 1% and under 1%. The array's shape matters. For 147 dopants in two shapes of cell, scaled to one concentration, r²SCAN's change of gap differed by a median of 0.012 eV (28% of it), and for one in ten by over 0.04 eV, or more than its own size. Between two shapes of cell, for 120 donors and acceptors in r²SCAN, the dopant's effect on the Fermi level differed by a median of 0.006 eV (2% of its depth), and for one in ten by over 0.04 eV (9%). Its effect on the mass differed by under 4% of the mass for nine in ten. ", "HSE06, a screened hybrid": {"k_mesh": "2×2×2, shifted off Γ", "spin": "It was run without spin.", "outcome": "Each dopant gives 1 free electron to the host's conduction band, or 1.5×10²¹ cm⁻³.", "undoped_gap_eV": 3.226, "gap_change_eV": 0.145, "conduction_edge": {"shift_eV": 0.112, "weight_kept_percent": 93, "on_the_dopant_percent": 2.6}, "valence_edge": {"shift_eV": -0.033, "weight_kept_percent": 88, "on_the_dopant_percent": 0.1}, "free_electrons": {"with_the_dopant": {"fermi_level_above_the_conduction_edge_eV": 1.113, "fermi_level_above_the_valence_edge_eV": 4.484, "absorption_edge's_rise_eV": 1.256, "optical_mass_in_electron_masses": 0.531, "unscreened_plasma_energy_eV": 2.0}, "undoped_in_a_uniform_background": {"gap_change_eV": -0.165, "fermi_level_above_the_conduction_edge_eV": 1.439, "absorption_edge's_rise_eV": 1.273, "optical_mass_in_electron_masses": 0.436, "unscreened_plasma_energy_eV": 2.21}, "undoped_with_rigid_bands": {"fermi_level_above_the_conduction_edge_eV": 1.385, "absorption_edge's_rise_eV": 1.383, "optical_mass_in_electron_masses": 0.45, "optical_mass_by_axis": {"across c": 0.456, "along c": 0.439}, "unscreened_plasma_energy_eV": 2.17, "states_at_the_fermi_level_per_eV_cm3": 2.2e+21}}, "band_at_the_fermi_surface": {"slope_over_the_undoped_band's": 0.85, "with_only_the_seven_nearest_put_down_to_the_array": 0.83, "with_the_array's_own_slowing": 0.76, "weight_kept_percent": 79, "on_the_dopant_percent": 1.0, "mostly_in_its_shell": "s", "on_the_replaced_atom_when_undoped_percent": 1.6}, "scattering_potential_for_electrons_eV_ang3": 180.0, "notes": ["The dopant's effect on the Fermi level's depth is uncertain, as another method's note shows."]}, "r²SCAN, a meta-GGA": {"k_mesh": "4×4×4, shifted off Γ", "spin": "It was run without spin.", "outcome": "Each dopant gives 1 free electron to the host's conduction band, or 1.5×10²¹ cm⁻³.", "undoped_gap_eV": 2.006, "gap_change_eV": 0.284, "conduction_edge": {"shift_eV": 0.243, "weight_kept_percent": 92, "on_the_dopant_percent": 3.0}, "valence_edge": {"shift_eV": -0.042, "weight_kept_percent": 88, "on_the_dopant_percent": 0.0, "split_between": [{"shift_eV": -0.062, "weight_percent": 23}, {"shift_eV": 0.012, "weight_percent": 53}]}, "free_electrons": {"with_the_dopant": {"fermi_level_above_the_conduction_edge_eV": 1.068, "fermi_level_above_the_valence_edge_eV": 3.358, "absorption_edge's_rise_eV": 1.345, "optical_mass_in_electron_masses": 0.565, "unscreened_plasma_energy_eV": 1.94}, "undoped_in_a_uniform_background": {"gap_change_eV": -0.021, "fermi_level_above_the_conduction_edge_eV": 1.388, "absorption_edge's_rise_eV": 1.361, "optical_mass_in_electron_masses": 0.465, "unscreened_plasma_energy_eV": 2.14}, "undoped_with_rigid_bands": {"fermi_level_above_the_conduction_edge_eV": 1.38, "absorption_edge's_rise_eV": 1.374, "optical_mass_in_electron_masses": 0.467, "optical_mass_by_axis": {"across c": 0.473, "along c": 0.455}, "unscreened_plasma_energy_eV": 2.13, "states_at_the_fermi_level_per_eV_cm3": 2.2e+21}, "rigid_bands'_change_with_spin_orbit_coupling": {"fermi_level's_depth_eV": 0.0, "optical_mass_percent": 0}}, "band_at_the_fermi_surface": {"slope_over_the_undoped_band's": 0.83, "with_only_the_seven_nearest_put_down_to_the_array": 0.81, "with_the_array's_own_slowing": 0.74, "weight_kept_percent": 78, "on_the_dopant_percent": 1.1, "mostly_in_its_shell": "s", "on_the_replaced_atom_when_undoped_percent": 1.7}, "scattering_potential_for_electrons_eV_ang3": 170.0, "notes": ["The dopant's effect on the Fermi level's depth is uncertain. Against the uniform background it's -0.32 eV by the sampled k-points, but -0.45 eV by the two cells' own k-meshes, of a depth of 1.07 eV."]}, "TASK, a meta-GGA made for band gaps": {"k_mesh": "4×4×4, shifted off Γ", "spin": "It was run without spin.", "outcome": "Each dopant gives 1 free electron to the host's conduction band, or 1.5×10²¹ cm⁻³.", "undoped_gap_eV": 2.892, "gap_change_eV": 0.212, "conduction_edge": {"shift_eV": 0.165, "weight_kept_percent": 94, "on_the_dopant_percent": 2.4}, "valence_edge": {"shift_eV": -0.047, "weight_kept_percent": 89, "on_the_dopant_percent": 0.0, "split_between": [{"shift_eV": -0.072, "weight_percent": 22}, {"shift_eV": 0.008, "weight_percent": 54}]}, "free_electrons": {"with_the_dopant": {"fermi_level_above_the_conduction_edge_eV": 0.979, "fermi_level_above_the_valence_edge_eV": 4.082, "absorption_edge's_rise_eV": 1.182, "optical_mass_in_electron_masses": 0.633, "unscreened_plasma_energy_eV": 1.83}, "undoped_in_a_uniform_background": {"gap_change_eV": -0.055, "fermi_level_above_the_conduction_edge_eV": 1.301, "absorption_edge's_rise_eV": 1.237, "optical_mass_in_electron_masses": 0.477, "unscreened_plasma_energy_eV": 2.11}, "undoped_with_rigid_bands": {"fermi_level_above_the_conduction_edge_eV": 1.286, "absorption_edge's_rise_eV": 1.278, "optical_mass_in_electron_masses": 0.483, "optical_mass_by_axis": {"across c": 0.489, "along c": 0.472}, "unscreened_plasma_energy_eV": 2.1, "states_at_the_fermi_level_per_eV_cm3": 2.3e+21}}, "band_at_the_fermi_surface": {"slope_over_the_undoped_band's": 0.76, "with_only_the_seven_nearest_put_down_to_the_array": 0.74, "with_the_array's_own_slowing": 0.64, "weight_kept_percent": 67, "on_the_dopant_percent": 1.3, "mostly_in_its_shell": "s", "on_the_replaced_atom_when_undoped_percent": 1.6}, "scattering_potential_for_electrons_eV_ang3": 170.0, "notes": ["The dopant's effect on the Fermi level's depth is uncertain. Against the uniform background it's -0.32 eV by the sampled k-points, but -0.49 eV by the two cells' own k-meshes, of a depth of 0.98 eV.", "The mass with the dopant is rough, and may change much with the cell, since the band keeps only 67% of its weight at the sampled k-points."]}, "LAK, a meta-GGA made for gaps and bonding": {"k_mesh": "4×4×4, shifted off Γ", "spin": "It was run without spin.", "outcome": "Each dopant gives 1 free electron to the host's conduction band, or 1.5×10²¹ cm⁻³.", "undoped_gap_eV": 2.263, "gap_change_eV": 0.271, "conduction_edge": {"shift_eV": 0.231, "weight_kept_percent": 93, "on_the_dopant_percent": 2.7}, "valence_edge": {"shift_eV": -0.04, "weight_kept_percent": 89, "on_the_dopant_percent": 0.0, "split_between": [{"shift_eV": -0.06, "weight_percent": 23}, {"shift_eV": 0.014, "weight_percent": 53}]}, "free_electrons": {"with_the_dopant": {"fermi_level_above_the_conduction_edge_eV": 1.067, "fermi_level_above_the_valence_edge_eV": 3.601, "absorption_edge's_rise_eV": 1.332, "optical_mass_in_electron_masses": 0.559, "unscreened_plasma_energy_eV": 1.95}, "undoped_in_a_uniform_background": {"gap_change_eV": -0.008, "fermi_level_above_the_conduction_edge_eV": 1.366, "absorption_edge's_rise_eV": 1.351, "optical_mass_in_electron_masses": 0.461, "unscreened_plasma_energy_eV": 2.15}, "undoped_with_rigid_bands": {"fermi_level_above_the_conduction_edge_eV": 1.361, "absorption_edge's_rise_eV": 1.355, "optical_mass_in_electron_masses": 0.463, "optical_mass_by_axis": {"across c": 0.469, "along c": 0.45}, "unscreened_plasma_energy_eV": 2.14, "states_at_the_fermi_level_per_eV_cm3": 2.2e+21}}, "band_at_the_fermi_surface": {"slope_over_the_undoped_band's": 0.83, "with_only_the_seven_nearest_put_down_to_the_array": 0.81, "with_the_array's_own_slowing": 0.75, "weight_kept_percent": 79, "on_the_dopant_percent": 1.0, "mostly_in_its_shell": "s", "on_the_replaced_atom_when_undoped_percent": 1.6}, "scattering_potential_for_electrons_eV_ang3": 170.0, "notes": ["The dopant's effect on the Fermi level's depth is uncertain. Against the uniform background it's -0.30 eV by the sampled k-points, but -0.43 eV by the two cells' own k-meshes, of a depth of 1.07 eV."]}, "agreement": "The methods agree on the number of free carriers. At the undoped lattice the gap widens in HSE06, r²SCAN, TASK and LAK. Against the rigid bands', the optical mass rises in HSE06, r²SCAN, TASK and LAK."}, "run_times": ["PBEsol relaxation of a doped cell in VASP, 12 runs (56 atoms): 254 to 620 s each on 8 vCPUs (AMD EPYC, Intel Xeon).", "r²SCAN relaxation of a doped cell in VASP, 3 runs (56 atoms): 1,867 to 2,699 s each on 32 vCPUs (AMD EPYC, Intel Xeon).", "r²SCAN bands of the doped cell in VASP (56 atoms): 1,349 s on 32 vCPUs (AMD EPYC).", "r²SCAN stress of the doped cell in VASP (56 atoms): 1,176 s on 32 vCPUs (AMD EPYC).", "r²SCAN stress of the undoped cell in VASP (56 atoms): 788 s on 32 vCPUs (AMD EPYC).", "r²SCAN bands of the undoped cell in VASP (56 atoms): 653 s on 32 vCPUs (AMD EPYC).", "r²SCAN bands of the undoped cell with carriers in a uniform background in VASP (56 atoms): 586 s on 32 vCPUs (Intel Xeon).", "TASK bands of the doped cell in VASP (56 atoms): 1,648 s on 32 vCPUs (Intel Xeon).", "TASK bands of the undoped cell in VASP (56 atoms): 487 s on 32 vCPUs (AMD EPYC).", "TASK bands of the undoped cell with carriers in a uniform background in VASP (56 atoms): 807 s on 32 vCPUs (Intel Xeon).", "LAK bands of the doped cell in VASP (56 atoms): 1,417 s on 32 vCPUs (Intel Xeon).", "LAK bands of the undoped cell in VASP (56 atoms): 460 s on 32 vCPUs (AMD EPYC).", "LAK bands of the undoped cell with carriers in a uniform background in VASP (56 atoms): 578 s on 32 vCPUs (Intel Xeon).", "HSE06 bands of the doped cell in VASP (56 atoms): 4,452 s on 32 vCPUs (AMD EPYC).", "HSE06 bands of the undoped cell in VASP (56 atoms): 4,533 s on 32 vCPUs (AMD EPYC).", "HSE06 bands of the undoped cell with carriers in a uniform background in VASP (56 atoms): 3,535 s on 32 vCPUs (Intel Xeon)."]}